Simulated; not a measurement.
{"material": "HfC on CdSe(0001)", "family": "semiconductors under one contact", "design": {"semiconductor": "CdSe", "face": "(0001)", "contact": "HfC"}, "name": "HfC on CdSe(0001)", "semiconductor": "CdSe", "semiconductor_face": "(0001)", "contact": "HfC", "contact_structure": "rock salt", "contact_space_group": "Fm-3m", "spin": "none, so any magnetic order is left out", "terminating_element": null, "segregated_element": null, "method": "Periodic cells of alternating semiconductor and contact, each with two interfaces and its own orientation of the contact, which takes the strain. The learned potential PET-MAD chose each cell's endings and arrangement. Our DFT code then relaxed all but the semiconductor's middle in r²SCAN (PAW, 480 eV). A barrier joins r²SCAN's Fermi level to the bulk's HSE06 band edges through the electrostatic potential in that middle, with spin–orbit coupling in the valence edge. It is the named face's, and the interface energy is the mean of that face's and the opposite one's. The interface energy is against the bulk semiconductor and the strained contact, whose strain energy is the learned potential's, at the chemical potentials given, which are in the middle of any range that is left free, and against the pure element for any added atoms. That with no reservoir has each cell at the potentials that favour it least, of those that the two crystals allow. A relaxation has settled once its forces are under 0.12 eV/Å and the next step promises under 0.03 eV, or once they are under 0.35 eV/Å and two steps have gained under 0.03 eV.", "check_against_measurements": {"summary": "The calculated electron barriers were compared with 84 published values, for cleanly laid metals and a few silicides on 16 semiconductors, and their difference between two semiconductors under one contact was 0.42 eV off (root mean square), or 0.38 eV without two partly finished cases. Diamond, SiC, GaN and ZnO were then set aside, as their barriers had been 0.6 to 1.2 eV off in separate checks of changing the contact, and on the other eleven it was 0.30 eV off, against 0.58 eV for predicting none, with barriers that were 0.16 eV too low on average, and nearly 0.4 eV on ZnS, ZnTe and CdTe. The difference between two contacts on one III–V crystal was worse than predicting none, and so was that between two nitrides or other such compounds on Si or Ge. On Ge, counting a later comparison, six of the seven contacts that were calculated under 0.35 eV measure 0.49 to 0.60. The ordered alloys, InAs, GaSb, AlSb, AlP, BP, BAs, BeTe, CdSe, the polar faces of CdS, compound contacts on any of these but Si and Ge, hole barriers, interface energies and the effect of changing the face are unchecked.", "properties": {"electron barrier": {"bar": "missed, with an error in a change of 0.42 eV, against a bar of 0.40 and 1.50 for predicting no change, once two partly finished cases are counted", "least_change_taken_as_resolved": "0.45 eV"}}, "failed": {"a barrier's change between two contacts on one III–V crystal": "an error in a change of 0.22 eV, against a bar of 0.40 and 0.17 for predicting no change", "a barrier's change between two nitrides or other such compounds on Si or Ge": "an error in a change of 0.36 eV, against a bar of 0.40 and 0.26 for predicting no change"}}, "notes": ["on this polar face the barrier is rough, as the potential's slope in the semiconductor's middle is followed in a straight line to the face", "every interface is clean and at 0 K; the search lets the outer 3 to 4 Å of each crystal mix, which for a reactive metal can take up most or all of the contact, as that may be only 11 Å thick", "the search is short and can miss the lowest arrangement, and the barriers have no image lowering or band bending", "the k-mesh is shifted to leave out the zone's centre, so states at a band's very edge aren't sampled; a negative barrier means that the Fermi level lies in the band, and its size is rough", "VASP supplied the band edges' small steps from the k-mesh to the true extrema, and the spin–orbit shift", "the search could add or remove outer atoms, so the element that meets the contact needn't be the one that usually ends this face"], "caution": "Some of these results are doubtful; see the notes after them.", "electron_barrier_eV": -0.25, "hole_barrier_eV": 1.66, "hse06_band_gap_eV": 1.41, "interface_energy_J_per_m2": -0.41, "interface_energy_with_no_reservoir_J_per_m2": 1.22, "values_are": "means over the cells", "cells_without_a_result": 0, "barrier_standard_error_eV": 0.14, "barrier_standard_error_is": "from the 0.14 eV by which such a contact's cells usually scatter", "chemical_potentials_against_the_elements_eV": {"Cd": -0.76, "Se": -0.76, "Hf": -1.14, "C": -1.14}, "cells": [{"contact_face": "(111)", "contact_strains_percent": [0.1, 0.1], "area_angstrom2": 65.4, "formula": "C35Cd27Hf42Se34", "electron_barrier_eV": -0.25, "hole_barrier_eV": 1.66, "interface_energy_J_per_m2": -0.41, "rough_electron_barrier_at_the_opposite_face_eV": 0.39, "depth_of_the_deepest_atom_whose_bonding_differs_from_the_bulks_angstrom": 3.5, "k_mesh": [4, 4, 1], "largest_force_eV_per_angstrom": 0.098, "relaxation_settled": true, "thickest_mixed_layer_angstrom": 0.0, "contact_atoms": 77, "contact_atoms_over_3.6_angstrom_from_the_semiconductors": 52, "structure_from_the_learned_potential": {"lattice_angstrom": [[8.692, 0.0, 0.0], [-4.346, 7.528, 0.0], [2.583, -1.088, 41.179]], "species": ["Hf", "Hf", "Hf", "Hf", "Hf", "Hf", "Hf", "C", "C", "C", "C", "C", "C", "C", "Hf", "Hf", "Hf", "Hf", "Hf", "Hf", "Hf", "Se", "Se", "Se", "Se", "Cd", "Cd", "Cd", "Se", "Se", "Se", "Se", "Cd", "Cd", "Cd", "Cd", "Se", "Se", "Se", "Se", "Cd", "Cd", "Cd", "Cd", "Se", "Se", "Se", "Se", "Cd", "Cd", "Cd", "Cd", "Se", "Se", "Se", "Se", "Cd", "Cd", "Cd", "Cd", "Se", "Se", "Se", "Se", "Cd", "Cd", "Cd", "Cd", "Se", "Se", "Se", "Se", "Cd", "Cd", "Cd", "Cd", "Se", "Se", "Se", "Se", "Se", "Se", "Hf", "Hf", "Hf", "Hf", "Hf", "Hf", "Hf", "C", "C", "C", "C", "C", "C", "C", "Hf", "Hf", "Hf", "Hf", "Hf", "Hf", "Hf", "C", "C", "C", "C", "C", "C", "C", "Hf", "Hf", "Hf", "Hf", "Hf", "Hf", "Hf", "C", "C", "C", "C", "C", "C", "C", "Hf", "Hf", "Hf", "Hf", "Hf", "Hf", "Hf", "C", "C", "C", "C", "C", "C", "C"], "cartesian_positions_angstrom": [[3.946, 7.346, -16.938], [-2.266, 5.187, -16.936], [0.218, 3.05, -16.928], [5.788, 1.964, -16.926], [0.837, 6.261, -16.923], [2.703, 0.894, -16.919], [3.318, 4.114, -16.912], [-2.878, 6.986, -15.501], [7.658, 1.596, -15.498], [2.71, 5.905, -15.488], [-0.403, 4.824, -15.487], [5.167, 3.754, -15.481], [4.552, 0.52, -15.468], [2.074, 2.698, -15.462], [6.424, 0.182, -14.341], [4.553, 5.548, -14.341], [-1.632, 3.361, -14.338], [-1.061, 6.616, -14.329], [0.855, 1.27, -14.323], [1.458, 4.488, -14.257], [3.939, 2.325, -14.234], [0.194, 3.075, -12.416], [5.834, 1.874, -12.406], [2.623, 0.762, -12.395], [3.388, 4.261, -12.4], [4.013, 7.476, -11.873], [-2.319, 4.842, -11.808], [0.662, 6.52, -11.783], [0.154, 7.402, -9.324], [-2.235, 3.901, -9.34], [4.299, 7.531, -9.298], [2.133, 3.655, -9.356], [2.256, 6.045, -8.365], [4.297, 2.502, -8.472], [-2.125, 6.375, -8.404], [-0.037, 2.584, -8.435], [2.173, 6.273, -5.757], [4.346, 2.509, -5.757], [-2.173, 6.273, -5.757], [0.0, 2.509, -5.757], [0.0, 0.0, -4.877], [6.519, 3.764, -4.877], [0.0, 7.528, -4.877], [2.173, 3.764, -4.877], [0.0, 0.0, -2.212], [6.519, 3.764, -2.212], [0.0, 7.528, -2.212], [2.173, 3.764, -2.212], [2.173, 6.273, -1.332], [4.346, 2.509, -1.332], [-2.173, 6.273, -1.332], [0.0, 2.509, -1.332], [2.173, 6.273, 1.332], [4.346, 2.509, 1.332], [-2.173, 6.273, 1.332], [0.0, 2.509, 1.332], [0.0, 0.0, 2.212], [6.519, 3.764, 2.212], [0.0, 7.528, 2.212], [2.173, 3.764, 2.212], [0.0, 0.0, 4.877], [6.519, 3.764, 4.877], [0.0, 7.528, 4.877], [2.173, 3.764, 4.877], [2.173, 6.273, 5.757], [4.346, 2.509, 5.757], [-2.173, 6.273, 5.757], [0.0, 2.509, 5.757], [2.204, 6.196, 8.409], [4.279, 2.513, 8.41], [-2.168, 6.266, 8.519], [0.048, 2.556, 8.409], [4.412, 0.006, 9.184], [8.657, 0.034, 9.187], [6.505, 3.699, 9.186], [2.176, 3.753, 9.563], [0.263, 4.201, 11.807], [2.741, 1.861, 11.808], [3.531, 5.179, 11.806], [-0.253, 0.806, 11.83], [0.846, 7.324, 11.83], [5.941, 3.111, 11.83], [2.178, 3.746, 13.638], [4.656, 1.59, 13.654], [2.807, 6.972, 13.654], [-0.93, 2.679, 13.656], [-0.256, 5.887, 13.735], [5.247, 4.785, 13.734], [1.541, 0.569, 13.736], [6.523, 1.236, 14.861], [1.548, 5.532, 14.872], [4.04, 3.397, 14.872], [0.945, 2.306, 14.873], [-1.546, 4.463, 14.88], [3.416, 0.161, 14.88], [4.661, 6.611, 14.88], [0.938, 7.342, 16.314], [5.913, 3.024, 16.314], [-0.314, 0.875, 16.315], [2.808, 1.959, 16.319], [0.317, 4.097, 16.32], [3.413, 5.186, 16.319], [-2.167, 6.256, 16.322], [-0.304, 5.895, 17.594], [2.798, 6.972, 17.594], [4.662, 1.595, 17.594], [2.178, 3.745, 17.595], [1.556, 0.521, 17.594], [-0.927, 2.669, 17.594], [5.281, 4.82, 17.594], [6.525, 1.238, 18.96], [0.938, 2.31, 18.957], [-1.547, 4.464, 18.957], [4.663, 6.615, 18.957], [4.043, 3.39, 18.957], [1.556, 5.54, 18.957], [3.42, 0.162, 18.957], [0.936, 7.33, 20.285], [-0.307, 0.876, 20.285], [5.902, 3.028, 20.285], [3.419, 5.178, 20.284], [2.798, 1.952, 20.284], [0.314, 4.103, 20.284], [-2.169, 6.254, 20.284], [-0.928, 2.671, 21.612], [2.178, 3.746, 21.61], [-0.304, 5.898, 21.611], [1.556, 0.521, 21.613], [5.283, 4.821, 21.613], [2.799, 6.971, 21.614], [4.661, 1.596, 21.614], [6.521, 1.234, 22.975], [0.933, 2.307, 22.973], [-1.547, 4.46, 22.973], [4.659, 6.611, 22.975], [4.039, 3.386, 22.976], [1.557, 5.536, 22.976], [3.421, 0.161, 22.973]]}, "structure_relaxed_in_r2scan": {"lattice_angstrom": [[8.692, 0.0, 0.0], [-4.346, 7.528, 0.0], [2.587, -1.086, 41.181]], "species": ["Hf", "Hf", "Hf", "Hf", "Hf", "Hf", "Hf", "C", "C", "C", "C", "C", "C", "C", "Hf", "Hf", "Hf", "Hf", "Hf", "Hf", "Hf", "Se", "Se", "Se", "Se", "Cd", "Cd", "Cd", "Se", "Se", "Se", "Se", "Cd", "Cd", "Cd", "Cd", "Se", "Se", "Se", "Se", "Cd", "Cd", "Cd", "Cd", "Se", "Se", "Se", "Se", "Cd", "Cd", "Cd", "Cd", "Se", "Se", "Se", "Se", "Cd", "Cd", "Cd", "Cd", "Se", "Se", "Se", "Se", "Cd", "Cd", "Cd", "Cd", "Se", "Se", "Se", "Se", "Cd", "Cd", "Cd", "Cd", "Se", "Se", "Se", "Se", "Se", "Se", "Hf", "Hf", "Hf", "Hf", "Hf", "Hf", "Hf", "C", "C", "C", "C", "C", "C", "C", "Hf", "Hf", "Hf", "Hf", "Hf", "Hf", "Hf", "C", "C", "C", "C", "C", "C", "C", "Hf", "Hf", "Hf", "Hf", "Hf", "Hf", "Hf", "C", "C", "C", "C", "C", "C", "C", "Hf", "Hf", "Hf", "Hf", "Hf", "Hf", "Hf", "C", "C", "C", "C", "C", "C", "C"], "cartesian_positions_angstrom": [[3.936, 7.34, -16.96], [-2.27, 5.184, -16.956], [0.224, 3.046, -16.955], [5.793, 1.963, -16.95], [0.825, 6.266, -16.945], [2.696, 0.9, -16.953], [3.318, 4.113, -16.944], [-2.866, 6.996, -15.51], [7.642, 1.604, -15.501], [2.723, 5.906, -15.507], [-0.4, 4.823, -15.497], [5.164, 3.761, -15.497], [4.556, 0.521, -15.487], [2.07, 2.688, -15.48], [6.423, 0.176, -14.356], [4.546, 5.549, -14.358], [-1.626, 3.379, -14.349], [-1.064, 6.621, -14.349], [0.854, 1.267, -14.335], [1.458, 4.484, -14.291], [3.95, 2.327, -14.27], [0.206, 3.09, -12.413], [5.841, 1.863, -12.417], [2.613, 0.731, -12.386], [3.388, 4.278, -12.405], [4.013, 7.478, -11.872], [-2.329, 4.853, -11.806], [0.66, 6.489, -11.782], [0.148, 7.414, -9.309], [-2.234, 3.884, -9.321], [4.3, 7.524, -9.28], [2.138, 3.657, -9.352], [2.241, 6.049, -8.366], [4.294, 2.498, -8.476], [-2.122, 6.365, -8.403], [-0.035, 2.582, -8.444], [2.173, 6.273, -5.757], [4.346, 2.509, -5.757], [-2.173, 6.273, -5.757], [0.0, 2.509, -5.757], [0.0, 0.0, -4.877], [6.519, 3.764, -4.877], [0.0, 7.528, -4.877], [2.173, 3.764, -4.877], [0.0, 0.0, -2.212], [6.519, 3.764, -2.212], [0.0, 7.528, -2.212], [2.173, 3.764, -2.212], [2.173, 6.273, -1.332], [4.346, 2.509, -1.332], [-2.173, 6.273, -1.332], [0.0, 2.509, -1.332], [2.173, 6.273, 1.332], [4.346, 2.509, 1.332], [-2.173, 6.273, 1.332], [0.0, 2.509, 1.332], [0.0, 0.0, 2.212], [6.519, 3.764, 2.212], [0.0, 7.528, 2.212], [2.173, 3.764, 2.212], [0.0, 0.0, 4.877], [6.519, 3.764, 4.877], [0.0, 7.528, 4.877], [2.173, 3.764, 4.877], [2.173, 6.273, 5.757], [4.346, 2.509, 5.757], [-2.173, 6.273, 5.757], [0.0, 2.509, 5.757], [2.201, 6.197, 8.405], [4.277, 2.519, 8.405], [-2.168, 6.265, 8.507], [0.05, 2.553, 8.404], [4.409, 0.007, 9.201], [8.659, 0.032, 9.206], [6.51, 3.699, 9.206], [2.175, 3.753, 9.598], [0.243, 4.216, 11.807], [2.736, 1.85, 11.811], [3.54, 5.187, 11.81], [-0.257, 0.81, 11.834], [0.85, 7.329, 11.832], [5.938, 3.106, 11.83], [2.177, 3.751, 13.641], [4.649, 1.566, 13.67], [2.828, 6.983, 13.672], [-0.942, 2.694, 13.669], [-0.279, 5.887, 13.73], [5.259, 4.801, 13.727], [1.555, 0.551, 13.734], [6.521, 1.242, 14.869], [1.525, 5.533, 14.858], [4.051, 3.425, 14.859], [0.958, 2.286, 14.857], [-1.537, 4.451, 14.899], [3.429, 0.182, 14.906], [4.642, 6.612, 14.894], [0.942, 7.338, 16.322], [5.913, 3.028, 16.324], [-0.31, 0.878, 16.329], [2.798, 1.953, 16.328], [0.316, 4.111, 16.33], [3.424, 5.178, 16.328], [-2.164, 6.254, 16.324], [-0.302, 5.892, 17.594], [2.799, 6.976, 17.588], [4.664, 1.596, 17.586], [2.178, 3.748, 17.586], [1.562, 0.527, 17.59], [-0.924, 2.669, 17.587], [5.276, 4.824, 17.592], [6.528, 1.236, 18.957], [0.935, 2.315, 18.964], [-1.547, 4.465, 18.966], [4.666, 6.614, 18.962], [4.044, 3.386, 18.959], [1.56, 5.539, 18.963], [3.421, 0.163, 18.961], [0.937, 7.33, 20.278], [-0.306, 0.878, 20.278], [5.905, 3.029, 20.277], [3.422, 5.181, 20.278], [2.8, 1.955, 20.28], [0.318, 4.105, 20.275], [-2.169, 6.257, 20.274], [-0.927, 2.669, 21.602], [2.18, 3.746, 21.599], [-0.304, 5.896, 21.6], [1.558, 0.52, 21.599], [5.28, 4.822, 21.604], [2.8, 6.974, 21.598], [4.663, 1.597, 21.598], [6.527, 1.236, 22.969], [0.938, 2.314, 22.966], [-1.545, 4.463, 22.962], [4.665, 6.611, 22.962], [4.041, 3.386, 22.968], [1.559, 5.539, 22.967], [3.424, 0.163, 22.966]]}}], "notes_on_the_results": {"notes": ["in cell 1 the two interfaces together are rich in the semiconductor's anions, as the search could choose among a face's endings and add atoms; a real contact with fewer to draw on could have another barrier", "at electron barriers under 0.16 eV the Fermi level is inside r²SCAN's own conduction band, whose electrons may hold the barrier up", "a negative interface energy may mean that the two crystals gain by reacting, or may come from where a free chemical potential was put in its range. The barrier is that of the arrangements found, and another search could give a different one", "the search could add or remove atoms at the chemical potentials given, as if from a reservoir, and the interface energy includes what that gained; had the two crystals been their only source, with pure elements left over, the same cells would give 1.22 J/m², or less if those elements reacted in turn", "the calculated gap is 0.2 to 0.4 eV narrower than the measured one"]}, "run_times": ["structure search with the learned potential PET-MAD (138 atoms): 853 s on 16 vCPUs (AMD EPYC).", "r²SCAN relaxation in our DFT code (138 atoms): 175 s on 16 vCPUs (AMD EPYC).", "r²SCAN single point in our DFT code (138 atoms): 3,047 s on 16 vCPUs (AMD EPYC)."]}